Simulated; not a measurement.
{"formula": "LaCo2Al10", "space_group": "Cmcm", "property": "plasma frequency and Fermi velocity", "method": {"name": "r²SCAN", "program": "The DFT code and BoltzTraP2 26.3.1", "known_error": "In our tests on 28 metals, its plasma frequencies missed the measured ones by 13% in the median and were mostly too high, most of all in the magnets Fe and FeSn, at 1.7 and 2.6 times the measured."}, "notes": ["BoltzTraP2 interpolated the bands from 12672 irreducible k-points. The sums over the Fermi surface are at 300 K, without spin–orbit coupling. The plasma frequency is Drude's, unscreened. All electrons are taken to have one mean free path λ, which isn't calculated. Correlations that make electrons heavier are left out.", "The remaining notes are on the crystal's structure and ground state.", "r²SCAN puts the magnetic metals Cr, Fe and Co too low in energy beside many of their compounds, so one that has been made can seem unstable, most of all where that element is among its competing phases."], "values": {"plasma_frequency_eV": 2.71, "rms_fermi_velocity_1e5_m_per_s": 3.65, "resistivity_times_mean_free_path_1e-16_ohm_m2": 27.6, "lowest_plasma_frequency_eV": 2.56, "highest_plasma_frequency_eV": 2.93, "resistivity_times_mean_free_path_along_best_axis_1e-16_ohm_m2": 21.7, "resistivity_times_mean_free_path_along_worst_axis_1e-16_ohm_m2": 34.5}, "structure": {"cell": {"a": 8.913, "b": 10.204, "c": 8.986}, "sites": [["La", "4c", 0, 0.122, 0.25], ["Co", "8d", 0.25, 0.25, 0], ["Al", "8e", 0.2281, 0, 0], ["Al", "8f", 0, 0.1627, 0.5997], ["Al", "8f", 0, 0.3779, 0.0525], ["Al", "8g", 0.1476, 0.6266, 0.25], ["Al", "8g", 0.2315, 0.3626, 0.25]], "relaxed_in": "r²SCAN", "starting_structure": "a guess, made by putting other elements into a known structure and scaling its cell"}, "ground_state": {"method": "r²SCAN", "program": "dft", "energy_above_hull_meV_per_atom": 24, "magnetic_order": "none"}, "notes_on_the_results": {"notes": ["The plasma frequency is 2.93 eV along c, 2.64 along a and 2.56 along b, with a root mean square of 2.71. On their own k-mesh, these sums have 0.33 states per eV and atom at the Fermi level.", "The resistivity times λ is 21.7 × 10⁻¹⁶ Ω m² along c, 29.7 along a and 34.5 along b, with a harmonic mean of 27.6."]}, "run_times": {"this_property": ["r²SCAN single point with band energies, 30 runs (26 atoms, 128 k-points): from 14 s (bands at 42 k-points) to 80 s (bands at 975 k-points) on 16 vCPUs, summing to 26 min.", "BoltzTraP2, band interpolation and Boltzmann transport, 5 runs (26 atoms, 9 bands): from 2 s (42 irreducible k-points) to 16 s (1,688 irreducible k-points) on 4 vCPUs (Intel Xeon), summing to 32 s.", "BoltzTraP2, band interpolation and Boltzmann transport, 2 runs (26 atoms, 9 bands): 78 s (4,624 irreducible k-points) and 9.7 min (12,672 irreducible k-points) on 32 vCPUs.", "Together these used 13 vCPU-hours."]}}